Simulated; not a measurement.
{"formula": "CsHSi2O5", "space_group": "Pnma", "property": "surface energy and band edges", "of": {"face": "(0 0 1)", "termination": "half a plane of H, with Cs at 0.73 Å beneath it as cut"}, "method": {"name": "r²SCAN on a slab, with HSE06 for the band edges that are marked so", "program": "dft", "known_error": "In our tests on ten faces, ionisation energies were on average 0.4 eV off in HSE06 and 0.8 in r²SCAN, and up to 1.1 and 1.7 too low (MgO), and seven faces' affinities 0.3 and 0.4 eV off on average, and up to 0.9 and 1.2; the surface energy is untested."}, "notes": ["The band edges are the crystal's own, and leave out the face's states in the gap.", "The cut leaves half of one plane on each side, and a face that ends in a whole plane can have very different values.", "The slab is bare and stoichiometric. A learned potential (PET-OMat) chose its cut and starting positions, from which r²SCAN relaxed it, with its middle held. A reconstruction may have been missed.", "The remaining notes are on the crystal's structure and ground state.", "The gap in r²SCAN is typically 20 to 30% too narrow, by our tests."], "values": {"surface_energy_J_per_m2": 0.36, "ionisation_energy_eV": 5.85, "electron_affinity_eV": 0.32, "ionisation_energy_hse06_eV": 6.67, "electron_affinity_hse06_eV": 0.07, "filled_surface_states_above_valence_top_eV": 0.75, "tensile_surface_stress_averaged_over_directions_N_per_m": 0.1, "outer_atoms_move_out_from_slab_middle_A": {"H": -0.24}}, "structure": {"cell": {"a": 4.984, "b": 8.84, "c": 12.866}, "sites": [["Cs", "4c", 0.0721, 0.25, 0.4436], ["H", "4a", 0, 0, 0], ["Si", "8d", 0.027, 0.5701, 0.1818], ["O", "4c", 0.4508, 0.25, 0.6556], ["O", "8d", 0.1036, 0.027, 0.0822], ["O", "8d", 0.221, 0.532, 0.2808]], "relaxed_in": "r²SCAN", "starting_structure": "a calculated one from the Materials Project", "slab": {"atoms": 72, "thickness_A": 25.7, "surface_cell": {"a": 4.98, "b": 8.84, "gamma": 90.0}}}, "ground_state": {"method": "r²SCAN", "program": "dft", "energy_above_hull_meV_per_atom": 0, "magnetic_order": "none"}, "notes_on_the_results": {"notes": ["The cut breaks 4.5 Cs–O (3.32 Å) and 4.5 H–O (1.20 Å) bonds per nm², besides 9.1 Cs–O (3.43 Å) contacts, for the two new faces together."]}, "run_times": {"this_property": ["The learned potential PET-OMat, first guess at the structure, which DFT may not use (36 atoms): 18 s on 4 vCPUs (AMD EPYC).", "The learned potential PET-OMat, screening and relaxations of candidate slabs, 4 runs: from 2.3 min (at most 128 atoms, 1 face) to 22 min (at most 128 atoms, 12 faces) on 16 vCPUs, summing to 35 min.", "r²SCAN relaxation in a fixed cell, 6 runs (8 k-points, cell with vacuum): from 23 s (36 atoms, 6 steps) to 2.3 min (108 atoms, 11 steps) on 16 vCPUs (AMD EPYC), summing to 8.1 min.", "r²SCAN single point, 8 runs (cell with vacuum): from 16 s (72 atoms, 3 k-points) to 61 s (108 atoms, 10 k-points) on 16 vCPUs (AMD EPYC), summing to 4.5 min.", "r²SCAN single point, 4 runs (36 atoms): from 20 s (40 k-points) to 35 s (6 k-points, cell with vacuum) on 4 vCPUs (AMD EPYC), summing to 1.7 min.", "r²SCAN single point with band energies, 3 runs (cell with vacuum): from 56 s (72 atoms, 15 k-points, bands at 22 k-points) to 2.6 min (108 atoms, 10 k-points, bands at 18 k-points) on 16 vCPUs (AMD EPYC), summing to 5.8 min.", "r²SCAN single point with band energies, 2 runs (36 atoms, bands at 1 k-point): 17 s (18 k-points) and 18 s (20 k-points) on 4 vCPUs (AMD EPYC).", "HSE06 single point with band energies (36 atoms, 18 k-points, bands at 2 k-points): 25 s on 32 vCPUs (AMD EPYC).", "HSE06 single point, 3 runs (cell with vacuum): from 45 s (36 atoms, 6 k-points) to 90 s (72 atoms, 3 k-points) on 16 vCPUs (AMD EPYC), summing to 3.7 min.", "Together these used 16 vCPU-hours.", "These runs were for 3 cuts of its faces together."]}}